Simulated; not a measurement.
{"property": "core-level binding energies and their shifts (XPS)", "surface": "bare Ir(111)", "species": "HfCl4 (hafnium tetrachloride), adsorbed whole. Its Hf is bonded to 2 Ir of the surface; 3 of its Cl are each bonded to 1 Ir of the surface.", "structure_from": "r²SCAN+rVV10 in our DFT code relaxed it, after a search with a learned potential. It's the lowest structure found in which the adsorbate stays whole, and its reactions, which may lead lower, weren't searched for. In that functional it lies at -2.28 eV from the clean slab and the free adsorbate.", "series": ["Core levels after adsorption of compounds of Hf on bare Ir(111), changing the ligands", "Core levels after adsorption of the compounds MCl4 on bare Ir(111), changing the central atom M", "Core levels after adsorption of HfCl4 on the close-packed faces of bare metals, changing the metal"], "slab": "The slab was cut from the bulk crystal, with 4 atomic layers. The lowest 2 are held at the bulk's places. Here its cell has 64 Ir, Hf and 4 Cl in all, on 1.02 nm², which makes 0.98 of the added species per nm².", "definition": "A binding energy is the energy that takes one electron out of that atom's core shell, with the other electrons relaxed and the nuclei held, as in the main line of an X-ray photoelectron spectrum (XPS). It counts from the Fermi level. For a shift from a gas, the clean face's work function is added. A shift is this line less the other, so that a positive one is a higher binding energy. Its initial-state part is the change in the depth of the shell's Kohn–Sham level without a hole, and its final-state part is the rest, which is negative where the hole is better screened. Satellites, multiplets and vibrations are left out.", "method": "Plane-wave PAW DFT in VASP 6.6.1, in r²SCAN, RPBE and PBEsol, all on that one structure, with a cutoff of 450 eV, real-space projectors, Gaussian smearing of 0.15 eV, a shifted 3×3 mesh, and the Coulomb kernel cut off across the vacuum. The PAW files are Ir, Hf_sv_GW and Cl_GW. Each energy is the difference of two self-consistent total energies, with and without the hole (ΔSCF). The hole is spherical and has no spin, and the rest of the core is frozen. The runs have no spin. The electron goes to the Fermi level. Our own classical correction, for a charge and its mirror image with the calculated dipole, takes out the repulsion of the hole's periodic images. Charges are Bader's, from critic2, and count the hole's own. They're only a rough guide to a shift, since a hole makes its atom's basin swell, and the border between two atoms of one element moves easily. So a species' gain of Bader electrons overstates what the hole draws from the slab, most of all where its atom is bonded to the surface. A bond here is a distance within about 0.4 Å of the sum of two covalent radii.", "scale": "The calculation gives only differences, so each functional is made to match one measured line of each element, which no shift depends on: Hf 4f7/2 at 14.2 eV from the Fermi level in hafnium (as given by the X-Ray Data Booklet); Cl 2p3/2 at 207.39 eV in HCl gas (as given by Beach, 1985); Ir 4f7/2 at 60.8 eV from the Fermi level in iridium (as given by the X-Ray Data Booklet).", "known_errors": "Our lab check was on faces of metals, clean and with atoms or small molecules. r²SCAN missed 19 measured shifts of the substrate's own top atoms by 0.07 eV on average, or 20% of their mean size (RPBE by 0.06 eV and PBEsol by 0.06 eV), and by 0.1 at most, and had the right sign in 15 of the 15 of 0.2 eV or more. It missed 34 binding energies by 0.20 eV on average, or 0.05% (RPBE by 0.26 eV and PBEsol by 0.27 eV), and by 0.7 at most. In a change of those from one species or surface to another it missed by 0.29 eV, or 23% of the changes' mean size. That met our own marks. It had no case like this one, with such a species on this sort of substrate, so these values' errors may be larger. A transition metal's own line in a compound is less sure: r²SCAN missed 6 measured shifts of Ti, Cr, Fe and Co between gases by 0.45 eV on average, or 18% (HSE06 by 0.30 eV). The scale of Hf is set in a metallic crystal, and carries over to other materials less well. On such scales r²SCAN's binding energies of gases were off from measurements by -0.1 to +0.1 eV for Sn, -1.2 to -0.3 eV for Ti, -1.1 to -0.3 eV for Cr, +0.3 to +0.4 eV for Fe and +0.2 to +0.9 eV for Co (at most 0.3%), and no other element was tested. A distance between such a line and another element's has that error too, and shifts between like compounds should be surer. On the molecules by which we chose the PAW files, r²SCAN's shifts differed on average from those of all-electron PySCF, whose whole core relaxes, by 0.04 eV for Hf (2%; 3 molecules; 0.25 eV in the final-state part alone) and 0.09 eV for Cl (3%; 7 molecules; 0.03 eV in the final-state part alone). No all-electron calculation has tested the frozen core of Ir. In tests on Al, Cu or Ru, a line moved by 0.02 eV on average and 0.07 at most with the holes twice as far apart, at the same coverage (6 holes, in PBEsol); by 0.01 eV on average and 0.02 at most with a finer k-mesh (6 holes, in PBEsol); by 0.04 eV on average and 0.14 at most with a cutoff of 600 eV and exact projectors (6 holes, in r²SCAN). At the top of a tall species the holes' distance moved one by 0.11 eV. No thicker slab of a metal was tested. No shift of a surface species from a free molecule was checked against measurements, and such a one also has the error of the face's vacuum level. The lines are for this coverage, and include the field of the species in the other cells. In three PBEsol tests outside metals, a quarter of the coverage moved a line by 0.14 to 0.37 eV, or 14 to 27% of the species' change to the vacuum level. A line also depends on its structure: bonds 0.02 Å shorter moved one molecule's Hf 4f by 0.22 eV.", "substrate": {"about": "Its own lines are of a hole in a supercell of 64 atoms of the bulk crystal, at the slab's calculated lattice. The scales' crystals have lattices of their own, so even a pure metal's line can differ a little from the one that sets its scale.", "binding_energy_eV": {"Ir 4f7/2": {"r²SCAN": 60.81, "RPBE": 60.81, "PBEsol": 60.81}}, "clean_face's_work_function_eV": {"r²SCAN": 5.56, "RPBE": 5.35, "PBEsol": 5.64}, "work_function_with_the_species_in_r²SCAN_eV": 5.58}, "lines": [{"line": "Hf 4f7/2", "atom": "Hf1", "which_is": "Hf in HfCl4, bonded to 4 Cl, and to 2 Ir of the surface", "atoms_like_it_with_itself": 1, "bond_lengths_ang": {"Cl": [2.33, 2.48, 2.51, 2.51], "surface Ir": [2.54, 3.02]}, "height_over_the_clean_face's_outermost_heavy_atom_ang": 2.4, "binding_energy_eV": {"r²SCAN": 15.69, "RPBE": 15.54, "PBEsol": 15.45}, "shifts": [{"from": "free HfCl4's Hf bonded to 4 Cl", "eV": {"r²SCAN": -3.02, "RPBE": -3.02, "PBEsol": -2.8}, "initial-state_part_in_r²SCAN_eV": -0.28, "final-state_part_in_r²SCAN_eV": -2.74}], "in_r²SCAN": {"bader_charge_without_and_with_the_hole_e": [2.15, 1.95], "species'_gain_of_bader_electrons_with_the_hole": 1.0, "correction_for_the_hole's_images_already_included_eV": -0.01}}, {"line": "Cl 2p3/2", "atom": "Cl2", "which_is": "Cl in HfCl4, bonded to Hf, and to Ir of the surface", "atoms_like_it_with_itself": 3, "bond_lengths_ang": {"Hf": [2.51], "surface Ir": [2.46]}, "height_over_the_clean_face's_outermost_heavy_atom_ang": 2.5, "binding_energy_eV": {"r²SCAN": 198.34, "RPBE": 198.4, "PBEsol": 198.42}, "shifts": [{"from": "free HfCl4's Cl bonded to Hf", "eV": {"r²SCAN": -2.22, "RPBE": -2.27, "PBEsol": -2.07}, "initial-state_part_in_r²SCAN_eV": 0.49, "final-state_part_in_r²SCAN_eV": -2.71}], "in_r²SCAN": {"bader_charge_without_and_with_the_hole_e": [-0.52, 0.0], "species'_gain_of_bader_electrons_with_the_hole": 0.59, "range_of_the_like_atoms'_initial-state_shifts_from_this_one_eV": [-0.01, 0.18], "correction_for_the_hole's_images_already_included_eV": -0.02}}, {"line": "Cl 2p3/2", "atom": "Cl3", "which_is": "Cl in HfCl4, bonded to Hf", "atoms_like_it_with_itself": 1, "bond_lengths_ang": {"Hf": [2.33]}, "height_over_the_clean_face's_outermost_heavy_atom_ang": 4.0, "doubt": "The hole draws much of an electron from the slab, although it lies over 4 Å above the surface. That state may be weak in a spectrum, whose main line would then lie higher.", "binding_energy_eV": {"r²SCAN": 198.17, "RPBE": 198.25, "PBEsol": 198.22}, "shifts": [{"from": "free HfCl4's Cl bonded to Hf", "eV": {"r²SCAN": -2.39, "RPBE": -2.43, "PBEsol": -2.28}, "initial-state_part_in_r²SCAN_eV": -0.49, "final-state_part_in_r²SCAN_eV": -1.9}], "in_r²SCAN": {"bader_charge_without_and_with_the_hole_e": [-0.61, 0.05], "species'_gain_of_bader_electrons_with_the_hole": 0.63, "correction_for_the_hole's_images_already_included_eV": -0.13}}, {"line": "Ir 4f7/2", "atom": "Ir4", "which_is": "surface Ir bonded to 9 Ir, and to Cl and Hf of the species", "atoms_like_it_with_itself": 1, "bond_lengths_ang": {"Ir": "2.68 to 2.84", "species Cl": [2.47], "species Hf": [3.02]}, "height_over_the_clean_face's_outermost_heavy_atom_ang": 0.1, "binding_energy_eV": {"r²SCAN": 60.51, "RPBE": 60.51, "PBEsol": 60.53}, "shifts": [{"from": "the substrate's own line", "eV": {"r²SCAN": -0.3, "RPBE": -0.29, "PBEsol": -0.28}, "initial-state_part_in_r²SCAN_eV": -0.34, "final-state_part_in_r²SCAN_eV": 0.04}], "in_r²SCAN": {"bader_charge_without_and_with_the_hole_e": [-0.03, -0.17], "correction_for_the_hole's_images_already_included_eV": 0.0}}, {"line": "Ir 4f7/2", "atom": "Ir5", "which_is": "surface Ir bonded to 9 Ir, and to Hf of the species", "atoms_like_it_with_itself": 1, "bond_lengths_ang": {"Ir": "2.65 to 2.84", "species Hf": [2.54]}, "height_over_the_clean_face's_outermost_heavy_atom_ang": 0.0, "binding_energy_eV": {"r²SCAN": 60.41, "RPBE": 60.41, "PBEsol": 60.41}, "shifts": [{"from": "the substrate's own line", "eV": {"r²SCAN": -0.4, "RPBE": -0.4, "PBEsol": -0.4}, "initial-state_part_in_r²SCAN_eV": -0.58, "final-state_part_in_r²SCAN_eV": 0.18}], "in_r²SCAN": {"bader_charge_without_and_with_the_hole_e": [-0.44, -0.56], "correction_for_the_hole's_images_already_included_eV": 0.0}}, {"line": "Ir 4f7/2", "atom": "Ir6", "which_is": "surface Ir bonded to 9 Ir, and to Cl of the species", "atoms_like_it_with_itself": 2, "bond_lengths_ang": {"Ir": "2.70 to 2.78", "species Cl": [2.46]}, "height_over_the_clean_face's_outermost_heavy_atom_ang": 0.1, "binding_energy_eV": {"r²SCAN": 60.57, "RPBE": 60.57, "PBEsol": 60.58}, "shifts": [{"from": "the substrate's own line", "eV": {"r²SCAN": -0.24, "RPBE": -0.24, "PBEsol": -0.23}, "initial-state_part_in_r²SCAN_eV": -0.27, "final-state_part_in_r²SCAN_eV": 0.03}], "in_r²SCAN": {"bader_charge_without_and_with_the_hole_e": [0.05, -0.1], "correction_for_the_hole's_images_already_included_eV": 0.0}}], "agreement_of_the_functionals": {"shifts_whose_sign_they_agree_on": 6, "shifts_whose_sign_they_disagree_on": 0, "their_mean_span": "0.10 eV, or 7% of the shifts' mean size"}, "clean_face's_top_atoms'_binding_energies_in_r²SCAN_eV": ["Ir bonded to 9 Ir, 0.0 Å deep: 60.34", "Ir bonded to 12 Ir, 2.2 Å deep: 60.96"], "structure": {"about": "In Å, with z along the outward normal. The atoms with lines are numbered, and the rest of the species and the slab's nearest atoms follow.", "cell_ang": [[10.844, 0.0, 0.0], [-5.422, 9.391, 0.0], [0.0, 0.0, 21.0]], "atoms": ["Hf1 0.00 0.00 0.00", "Cl2 2.31 -0.97 0.14", "Cl3 -0.85 -1.46 1.61", "Ir4 0.96 1.70 -2.31", "Ir5 -0.46 -0.77 -2.37", "Ir6 2.31 -0.73 -2.31", "Cl -2.00 1.51 0.13", "Cl 1.24 2.14 0.10", "Ir -1.81 1.64 -2.32", "Ir -1.78 -3.06 -2.41", "Ir 2.30 4.01 -2.42", "Ir -1.77 0.08 -4.56", "Ir 0.93 0.07 -4.51", "Ir 0.91 -3.08 -2.42", "Ir -3.16 -0.74 -2.41", "Ir -0.41 -2.29 -4.60", "Ir -0.42 2.40 -4.52", "Ir 3.66 -3.07 -2.42", "Ir 5.01 -0.72 -2.41", "Ir 3.62 0.06 -4.55", "Ir 2.28 2.41 -4.57", "Ir -0.43 4.03 -2.42", "Ir 3.67 1.65 -2.42", "Ir 2.28 -2.27 -4.56", "Ir 6.33 1.64 -2.41"]}, "run_times": ["the ground state of a slab in VASP, in PBEsol and then RPBE and then r²SCAN (69 atoms): 2,623 s on 16 vCPUs (AMD EPYC).", "a core hole of a slab in VASP, in PBEsol and then RPBE and then r²SCAN, 6 runs (69 atoms): 1,801 to 4,067 s each on 16 vCPUs (AMD EPYC, Intel Xeon)."]}